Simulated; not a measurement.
{"formula": "Bi2B8O15", "space_group": "P2_1", "property": "lattice thermal conductivity", "of": {"temperature_K": 300}, "method": {"name": "the phonons' Boltzmann equation with three-phonon, four-phonon and isotope scattering, and wave-like tunnelling between branches, on forces from r²SCAN", "program": "The DFT code, phono3py 4.13 and FourPhonon 1.3, with our own scripts for the force constants", "known_error": "In our tests near 300 K, some in PBEsol, crystals that were too anharmonic for this method or had imaginary modes came out at 0.3 to 4 times the measured value."}, "notes": ["The crystal is taken as perfectly ordered, and any mixing of its elements on one kind of site, as in a solid solution, would usually lower the conductivity, and greatly if their masses differ widely.", "An element's sites are numbered in the order in which the structure lists them.", "Wavevectors q are in the reciprocal axes of the conventional cell.", "The vibrations are calculated without spin–orbit coupling, which can shift them with such heavy atoms.", "The remaining notes are on the crystal's structure and ground state.", "With spin–orbit coupling a gap in r²SCAN is usually too narrow, so it needn't be nearer the real one than the gap without."], "caution": "Some of these results are doubtful; see the notes after them.", "structure": {"cell": {"a": 4.324, "b": 22.235, "c": 6.489, "beta": 105.02}, "sites": [["Bi", "2a", 0.112, 0, 0.3948], ["Bi", "2a", 0.3243, 0.1366, 0.165], ["B", "2a", 0.0442, 0.3204, 0.2809], ["B", "2a", 0.0658, 0.2944, 0.9301], ["B", "2a", 0.072, 0.1385, 0.5827], ["B", "2a", 0.1153, 0.2513, 0.588], ["B", "2a", 0.1876, 0.8861, 0.0107], ["B", "2a", 0.216, 0.4979, 0.2349], ["B", "2a", 0.349, 0.6354, 0.2017], ["B", "2a", 0.3632, 0.9958, 0.9821], ["O", "2a", 0.0867, 0.3063, 0.4884], ["O", "2a", 0.0995, 0.096, 0.4169], ["O", "2a", 0.1048, 0.1987, 0.4852], ["O", "2a", 0.1109, 0.0021, 0.7825], ["O", "2a", 0.1124, 0.8441, 0.1482], ["O", "2a", 0.1177, 0.8723, 0.7951], ["O", "2a", 0.1543, 0.2522, 0.8064], ["O", "2a", 0.1601, 0.2838, 0.1468], ["O", "2a", 0.1728, 0.641, 0.9963], ["O", "2a", 0.2435, 0.6344, 0.3805], ["O", "2a", 0.3251, 0.1304, 0.7819], ["O", "2a", 0.3209, 0.4971, 0.0551], ["O", "2a", 0.3242, 0.9378, 0.0918], ["O", "2a", 0.3392, 0.0405, 0.1433], ["O", "2a", 0.3933, 0.4944, 0.4403]], "relaxed_in": "r²SCAN", "starting_structure": "a calculated one from the Materials Project"}, "values": {"conductivity_W_per_m_K": null}, "ground_state": {"method": "r²SCAN", "program": "dft", "energy_above_hull_meV_per_atom": 10, "magnetic_order": "none"}, "notes_on_the_results": {"notes": ["The conductivity isn't settled, since the calculation gives its phonons a mean width of 12.9% of their frequencies, which is too wide for the method, whose limit is 8%. That width may be the method's error, since the crystal has stiff bonds, with phonons up to 1554 cm⁻¹, and where such bonds swing, as in a molecular ion, this method can overstate four-phonon scattering. Without four-phonon scattering, whose calculated rates are unsure once they are so high, the mean width would be 3.3%. The fitted force constants give no imaginary phonon.", "The solution itself came to 1.14 W/(m K), as a mean over directions. That and the figures below may be far off, and count as no values. In our tests, crystals that were too anharmonic mostly came out at 0.4 to 0.9 times their measured conductivities, but CuI at 4 times. The force constants were fitted to the forces in 142 randomly displaced supercells, with Born charges found by perturbation theory with r²SCAN.", "By direction, the solution came to 1.71 W/(m K) along a, 0.68 along b and 1.20 along c, and its principal values are 0.68, 0.99 and 1.77. The lowest lies along b.", "The heat capacity is 1.89 MJ/(m³ K). In displacements as large as classical thermal motion's, the cubic forces are 12% of the harmonic ones. The strongest bonds set that figure, which says little of a loosely held atom. Over all the modes, most of which carry little heat, the phonons' widths are on average 12.9% of their frequencies, and would be 3.3% without four-phonon scattering. Four-phonon collisions make 22% of the scattering of those that carry the heat.", "Half of the heat is carried by phonons below 423 cm⁻¹, and nine tenths below 630, in a spectrum that reaches 1554. Half is carried by free paths of over 1.7 nm, in modes that hold 5.4% of the heat capacity. Half is carried by phonons that are faster than 2.1 km/s, and half by those that live longer than 0.77 ps. These medians follow whichever modes still carry the heat, so more scattering can raise them. Those figures are of the mean over directions. In the worst one, half of the heat is carried by modes that hold 1.6% of the heat capacity, and the carriers' velocities have a median component that way of 1.00 km/s, and their lifetimes a median of 0.87 ps. In the best, those are 3.0%, 2.3 km/s and 0.78 ps.", "By frequency, in steps of 100 cm⁻¹ from zero, the shares of the heat are 22, 4, 10, 11, 22, 18, 7 and 2%, with 4% above 800. By branch, counted from the lowest at each wavevector, the first 6 carry 2, 2, 6, 2, 1 and 1%, and the other 144 together 87%.", "These are the 8 modes with the largest shares of the heat on this mesh of 105 wavevectors, each with its number of equivalent wavevectors, its frequency, speed and lifetime, and their joint share: branch 3 at q = (1/7, 1/3, 0), ×4, 33 cm⁻¹, 2.5 km/s, 3.4 ps, 1.7%; branch 3 at q = (0, 1/3, 0), ×2, 13 cm⁻¹, 2.5 km/s, 10 ps, 1.0%; branch 8 at q = (0, 1/3, 1/5), ×4, 55 cm⁻¹, 2.6 km/s, 1.9 ps, 1.0%; branch 14 at q = (1/7, 1/3, −1/5), ×4, 83 cm⁻¹, 2.5 km/s, 1.7 ps, 0.9%; branch 8 at q = (1/7, 1/3, 0), ×4, 60 cm⁻¹, 3.0 km/s, 1.1 ps, 0.8%; branch 75 at q = (3/7, 1/3, 0), ×4, 569 cm⁻¹, 5.3 km/s, 0.95 ps, 0.7%; branch 2 at q = (0, 0, 1/5), ×2, 25 cm⁻¹, 1.7 km/s, 4.9 ps, 0.7%; branch 3 at q = (1/7, 0, 0), ×2, 31 cm⁻¹, 2.5 km/s, 2.1 ps, 0.7%. The modes nearest Γ also stand for the longer waves that the mesh misses, so their shares, and those of the lowest frequencies, depend on the mesh. The four-phonon rates are sampled at random, so the lifetime and share of a mode that is scattered mostly that way can be far off.", "It would be 33% higher without four-phonon scattering, 2% higher with one isotope of each element, and the same by relaxation times, which treat every collision as resisting the flow. Tunnelling between modes gives 44% of it, or 0.50 W/(m K), which is left out of the shares of the heat above. Our own correction for the longest sound waves, which phono3py's mesh samples poorly, gives 2% of the conductivity. In grains of 100 nm, whose walls scatter every phonon, it is 1.13 W/(m K), or 99% as much. That includes 0.50 W/(m K) of tunnelling, which was calculated again with the walls' scattering added to the modes' widths. Of the heat in those grains, tunnelling aside, half is carried below 424 cm⁻¹ and nine tenths below 631, and the lowest three branches carry 9%. With tunnelling, the conductivity within such a grain is 1.68 W/(m K) along a, 0.67 along b and 1.19 along c. Tunnelling isn't calculated again for the mean values without four-phonon scattering and with one isotope of each element, but is held at 0.50 W/(m K).", "By the fitted force constants, the lowest optical mode at Γ is 15 cm⁻¹, moving the atoms mostly along a, with 66% of its kinetic energy on Bi (34% on Bi1 and 31% on Bi2) and 27% on O; and the lowest mode of the waves that double the cell, at q = (0, 1/2, 0), is 5 cm⁻¹, moving the atoms mostly along a, with 60% of its kinetic energy on Bi (30% on Bi2 and 30% on Bi1), 30% on O and 10% on B. Under 40 cm⁻¹ the fit can be off by tens of cm⁻¹, and can hide a weak instability. A mode can be low because its atoms are heavy, so these shares needn't show which atom is held most loosely.", "At 300 K its phonons are strongly damped. Heat then also shifts their frequencies, which is left out, and can change the value by a third or more. The widths and the four-phonon share may be too high, and the conductivity too low, since the crystal has stiff bonds, with phonons up to 1554 cm⁻¹, and where such bonds swing, as in a molecular ion, this method can overstate four-phonon scattering.", "In its harmonic spectrum, by frozen waves, a mode at Γ or on the zone's boundary is too soft, beside the calculation's noise, to be sure of its frequency or that it's real.", "The remaining notes are on the crystal's structure and ground state.", "The ground state's band edges weren't searched for again with spin–orbit coupling, so its gap with that may be too wide.", "Without spin–orbit coupling, a wide gap in r²SCAN of an oxide of Bi is typically within about 10% of the measured edge of absorption."]}, "run_times": {"this_property": ["Drawing of randomly displaced supercells: 16 s on 4 vCPUs (AMD EPYC).", "r²SCAN single point, 146 runs: from 10 s (150 atoms, 2 k-points) to 68 s (250 atoms, 3 k-points) on 16 vCPUs, summing to 61 min.", "r²SCAN DFPT permittivity and Born charges with their ground state (50 atoms, 21 k-points, further k-points of its own for the field's response): 47 s on 16 vCPUs (AMD EPYC).", "phono3py and FourPhonon, phonon Boltzmann transport with three-phonon scattering and randomly sampled four-phonon processes, after a fit of force constants to given forces (50 atoms, 105 three-phonon q-points): 91 min on 16 vCPUs (Intel Xeon).", "Together these used 41 vCPU-hours."]}}